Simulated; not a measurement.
{"material": "amorphous Si₆₀La₂₄B₁₆ oxynitride with 45% N", "nominal_atomic_percent": {"B": 6.48, "La": 9.72, "N": 26.78, "O": 32.73, "Si": 24.3}, "how_its_cells_were_made": "The learned potential PET-MAD-S 1.6 cooled 6 melts of about 101 atoms (starting temperature 4000 to 4400 K) at 110 to 120 K/ps, with its pressure corrected to DFT's, to 45% of their starting temperature, and then to 300 K in a few ps. VASP, in r²SCAN+rVV10 without spin, then relaxed each glass's atoms and volume at 0 K. Springs kept the hot anions from pairing. So fast a quench leaves more disorder than a real glass has, and the composition may really crystallise or unmix.", "cell": "Number 2 of 6. One cell's values scatter about the glass's.", "atoms_in_the_cell": {"B": 6, "La": 10, "N": 28, "O": 34, "Si": 26}, "structure": {"method": "A learned potential's quench, last relaxed in r²SCAN+rVV10 by our DFT code.", "cubic_cell_side_angstrom": 11.145, "positions_angstrom": {"B": [[7.83, 6.39, 3.76], [6.57, 10.99, 1.93], [7.88, 5.52, 6.04], [8.19, 7.9, 10.62], [2.04, 8.14, 9.08], [3.8, 2.28, 11.04]], "La": [[7.88, 2.87, 4.7], [2.49, 3.57, 1.8], [5.95, 10.41, 5.3], [0.94, 6.78, 0.49], [2.24, 0.57, 5.06], [4.47, 5.84, 10.62], [9.26, 0.68, 8.14], [6.82, 3.73, 8.79], [4.32, 0.34, 8.64], [10.75, 5.5, 4.44]], "N": [[0.85, 8.04, 2.75], [2.68, 2.38, 10.24], [9.46, 1.46, 10.59], [4.38, 0.39, 3.69], [1.73, 8.64, 7.73], [4.92, 3.28, 0.07], [8.32, 9.61, 5.87], [8.28, 6.8, 6.64], [0.08, 2.47, 0.99], [10.94, 4.61, 6.68], [2.39, 4.13, 7.92], [5.36, 10.15, 1.61], [0.0, 10.62, 8.93], [10.28, 10.4, 3.93], [7.35, 10.74, 3.08], [6.82, 1.01, 0.95], [3.76, 10.31, 6.56], [9.4, 8.82, 2.31], [8.17, 5.35, 4.63], [9.29, 7.04, 0.08], [3.98, 1.35, 1.13], [7.42, 8.41, 0.58], [5.1, 7.31, 1.28], [0.15, 3.45, 9.3], [9.38, 5.6, 8.93], [9.58, 4.25, 0.29], [7.92, 8.04, 9.22], [1.82, 9.33, 4.96]], "O": [[4.34, 4.73, 6.1], [10.85, 10.36, 6.49], [0.36, 4.9, 2.16], [8.22, 6.31, 2.44], [9.06, 1.01, 5.71], [6.43, 10.24, 7.95], [9.48, 0.43, 1.76], [0.51, 10.92, 0.4], [7.19, 5.31, 10.55], [5.83, 1.86, 5.21], [4.28, 5.91, 3.85], [5.85, 2.69, 2.77], [2.88, 7.23, 9.56], [2.48, 10.31, 2.38], [3.57, 8.21, 3.23], [7.38, 7.62, 4.26], [4.72, 2.61, 7.78], [9.64, 3.47, 3.17], [9.09, 3.02, 8.12], [3.42, 2.82, 3.84], [1.98, 5.22, 5.33], [7.4, 4.41, 6.62], [10.01, 7.77, 4.72], [7.01, 1.55, 9.42], [10.25, 8.13, 7.86], [7.95, 10.5, 10.1], [1.42, 2.56, 5.87], [1.14, 8.65, 10.16], [2.01, 4.84, 10.69], [5.56, 9.14, 10.19], [4.92, 5.07, 8.54], [2.94, 5.97, 1.68], [2.68, 10.66, 9.92], [3.51, 7.38, 6.0]], "Si": [[1.13, 10.35, 10.13], [6.91, 9.46, 9.26], [10.35, 3.78, 1.78], [3.54, 5.89, 5.32], [1.4, 4.04, 6.5], [7.75, 0.89, 10.69], [10.65, 8.74, 3.48], [8.54, 7.63, 1.55], [10.56, 0.88, 0.71], [1.87, 3.67, 9.52], [5.56, 2.17, 1.21], [8.96, 10.43, 2.76], [0.16, 9.39, 7.77], [3.96, 11.03, 2.12], [10.2, 4.22, 8.14], [4.82, 2.01, 3.93], [8.98, 7.14, 8.17], [4.07, 4.08, 7.58], [2.77, 8.89, 6.32], [10.36, 2.95, 10.62], [4.05, 6.86, 2.5], [5.74, 8.75, 0.71], [8.78, 5.51, 10.59], [8.47, 8.03, 5.45], [2.15, 8.95, 3.36], [9.6, 10.63, 5.45]]}}, "density": {"method": "The volume that VASP's r²SCAN+rVV10 gave after the learned potential's quench.", "known_error": "It was 4% from the measured density (root mean square) in 45 oxide glasses and dense films.", "g_per_cm3": 3.74}, "thermal_conductivity": {"method": "Calculated by the harmonic theory of Allen and Feldman, in r²SCAN+rVV10 without spin, by our plane-wave PAW DFT code. That relaxed the cell's atoms again at its volume, to 0.003 eV/Å, and found its force constants by perturbation theory, at 500 eV and Γ. They were interpolated to 4×4×4 wavevectors, with the long-ranged forces of the Born charges. A mode's diffusivity sums its couplings to the others by the heat flux, and we gave that sum's delta function a Gaussian's standard deviation of 1.5 meV, which is four spacings of the lower half of the modes. The modes have Bose–Einstein statistics, and the structure is frozen at every temperature. Anharmonicity, the long free paths of sound waves, any electrons' heat and a film's interfaces are left out.", "known_error": "It usually reads low, and it failed its check on films. For about 55 bulk oxide glasses at room temperature, it gave a median 0.8 of the measured value, and 0.65 to 1.1 for eight in ten. About a quarter of those were measured as diffusivities, which we multiplied by our own heat capacities. For 19 oxide and nitride films the median was 0.8 too, but that range was 0.5 to 1.6, and it predicted the changes between one laboratory's films no better than assuming none. In–Zn and In–Ga–Zn oxides read 0.45 to 0.75, and no oxide of Hf or Zr could be checked. Other temperatures are nearly unchecked, and the cold values can be much lower still, as Si₃N₄'s was at 100 K.", "at_300_k_w_per_m_k": 0.68, "along_x_y_and_z_at_300_k_w_per_m_k": [0.617, 0.665, 0.757], "by_temperature_w_per_m_k": {"100 K": 0.328, "150 K": 0.457, "200 K": 0.552, "250 K": 0.624, "300 K": 0.68, "400 K": 0.757, "500 K": 0.806, "600 K": 0.838}}, "dielectric_response": {"method": "Perturbation theory in r²SCAN+rVV10 by our DFT code, on a shifted 2×2×2 mesh, with the ions' part from the harmonic modes at Γ. One soft mode can dominate that part in a cell.", "known_error": "These weren't themselves checked against measurements. In 356 oxide cells both constants were a median 2% above those of a method in VASP, whose static constant erred by about 25% against measured oxides. That one was 1.6 to 1.8 times too high for five of nine films with much La or Zr, and only 0.4 to 0.6 of the four highest measured constants, those of Nb₂O₅, SrTa₂O₆, LaLuO₃ and a bismuth borate.", "electronic_dielectric_constant": 3.49, "static_dielectric_constant": 10.6, "mean_born_charges_e": {"B": 1.97, "La": 3.99, "N": -2.34, "O": -2.04, "Si": 3.2}}, "run_times": ["r²SCAN+rVV10 relaxation, perturbation theory with a field and Allen–Feldman sums in our DFT code (104 atoms): 589 s on 16 vCPUs (AMD EPYC)."]}